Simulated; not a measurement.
{"material": "amorphous Ta₀.₆Ga₀.₄O₂.₁ on Si", "family": "amorphous insulators on silicon, germanium and other cubic channels", "design": {"channel": "Si", "host": "Ta", "guest": "Ga", "share": 0.4, "nitrogen": 0}, "what": "one periodic stack of amorphous Ta₀.₆Ga₀.₄O₂.₁ and Si(001), with two interfaces", "formula": "Ga15Ta23O96Si88", "method": "A stack is periodic, with two abrupt interfaces on Si(001), and has no native oxide, interlayer, hydrogen or fixed charge. The insulator has just enough extra anions to take the electrons of the faces' cut bonds. The insulator was melted and quenched between the faces by the learned potential PET-MAD, with every mass set to 25 u, under restraints that keep the channel whole, its back bonds free of anions, the anions apart and the film unpolarised. Then r²SCAN relaxed it for up to about eight steps at one k-point, with the channel's inner planes held, and lined up the two sides by the potentials at their atoms. The insulator's edges are medians over 6 cells of the glass alone, which PET-MAD quenched and r²SCAN relaxed. They are from PBE0 with 1/ε∞ of exact exchange, in one snapshot of PET-MAD's zero-point and 300 K vibrations. The channel's edges are HSE06's at r²SCAN's lattice, with the valence edge raised as spin–orbit coupling raises r²SCAN's. The code is our DFT code, but for the channel's lattice and spin–orbit shift and the glass's ε∞, which are VASP's.", "check_against_measurements": {"summary": "This method failed its check, against internal photoemission from one group on 12 channels and photoemission from seven groups on silicon. Between channels, a change in the insulator's conduction edge over the channel's valence edge was 0.68 eV off (root mean square), where 0.5 was allowed and predicting no change gives 0.70. A change of insulator was 0.69 eV off for electrons, against 0.64, and 0.87 for holes, against 0.92. Without silica, both were about twice as far off as predicting no change. Against internal photoemission, the conduction edges of insulators other than silica lay 0.5 eV too low on silicon, on average, and 0.5 eV too high on germanium. Barriers for holes were 0.7 eV too high on average, and Al₂O₃'s and HfO₂'s on silicon 0.9 to 2.3 eV too high. Nine of the alloy channels weren't compared, SiGe among them. The channel's gap, which the barrier for electrons subtracts, is unchecked, as are the density, the permittivity and the bonds.", "properties": {}}, "caveats": ["The potential feels no long-range field, and it sets where the ions near the interface end up, and so the interface's dipole. Melting eight pairs again in r²SCAN moved their mean barriers by up to 0.7 eV, and the standard errors leave that out.", "A stack has a gap if r²SCAN gives it over 0.3 eV at its one k-point. The others are averaged in, and the mean is unsound if they are the majority.", "By our own rule, a cell is partly crystallised if its cations' strongest Bragg peak is over half a perfect crystal's. Glassy ones have 0.15 to 0.4 of it, and some lie between.", "The hybrid's gaps of these glasses can miss those of real films by about 2 eV either way. Silica's is 9.9 eV against a measured 8.9 (Afanas'ev and Stesmans, 2000)."], "against_photoemission": "This very pair wasn't compared. In the check's Ta₂O₅ on Si, the barrier for holes is 0.53 eV above one group's measured value. This design may miss by another amount.", "this_stack": {"electron_barrier_ev": 0.471, "hole_barrier_ev": 4.471, "r2scan_gap_at_one_k_point_ev": 0.824}, "mean_of_all_stacks": {"electron_barrier_ev": 0.589, "hole_barrier_ev": 4.351, "percent_with_a_gap": 80.0}, "partly_crystallised": false, "strongest_bragg_peak_of_the_cations": 0.194, "mean_atom_of_the_channel_faces": {"bonds_to_insulator_anions": 2.062, "bonds_to_insulator_cations": 0.0, "bonds_along_the_face": 0.0, "share_with_under_four_bonds": 0.0}, "largest_force_left_ev_angstrom": 0.098, "quench_ps": 13.8, "structure_from_learned_potential": {"lattice_angstrom": [[10.88, 0.0, 0.0], [0.0, 10.88, 0.0], [0.0, 0.0, 31.274]], "sites_fractional": [["Si", 0.9922, 0.9874, 0.4338], ["Si", 0.2723, 0.2742, 0.4319], ["Si", 0.9653, 0.4709, 0.4334], ["Si", 0.2669, 0.7492, 0.436], ["Si", 0.4657, 0.9621, 0.4366], ["Si", 0.7641, 0.2629, 0.4338], ["Si", 0.4824, 0.4826, 0.4357], ["Si", 0.7788, 0.7835, 0.4404], ["Si", 0.1184, 0.3729, 0.3914], ["Si", 0.374, 0.1183, 0.3929], ["Si", 0.1279, 0.8669, 0.3929], ["Si", 0.3816, 0.6239, 0.3904], ["Si", 0.6235, 0.3737, 0.3921], ["Si", 0.8771, 0.1247, 0.3912], ["Si", 0.6249, 0.8728, 0.3948], ["Si", 0.8676, 0.6272, 0.3943], ["Si", 0.9995, 0.2482, 0.3472], ["Si", 0.2473, 0.9979, 0.3487], ["Si", 0.998, 0.7465, 0.3492], ["Si", 0.2481, 0.5005, 0.3486], ["Si", 0.4995, 0.246, 0.3488], ["Si", 0.7471, 0.9994, 0.3493], ["Si", 0.5042, 0.751, 0.3482], ["Si", 0.7467, 0.5017, 0.3489], ["Si", 0.125, 0.125, 0.3044], ["Si", 0.375, 0.375, 0.3044], ["Si", 0.125, 0.625, 0.3044], ["Si", 0.375, 0.875, 0.3044], ["Si", 0.625, 0.125, 0.3044], ["Si", 0.875, 0.375, 0.3044], ["Si", 0.625, 0.625, 0.3044], ["Si", 0.875, 0.875, 0.3044], ["Si", 0.0, 0.0, 0.2609], ["Si", 0.25, 0.25, 0.2609], ["Si", 0.0, 0.5, 0.2609], ["Si", 0.25, 0.75, 0.2609], ["Si", 0.5, 0.0, 0.2609], ["Si", 0.75, 0.25, 0.2609], ["Si", 0.5, 0.5, 0.2609], ["Si", 0.75, 0.75, 0.2609], ["Si", 0.125, 0.375, 0.2174], ["Si", 0.375, 0.125, 0.2174], ["Si", 0.125, 0.875, 0.2174], ["Si", 0.375, 0.625, 0.2174], ["Si", 0.625, 0.375, 0.2174], ["Si", 0.875, 0.125, 0.2174], ["Si", 0.625, 0.875, 0.2174], ["Si", 0.875, 0.625, 0.2174], ["Si", 0.0, 0.25, 0.1739], ["Si", 0.25, 0.0, 0.1739], ["Si", 0.0, 0.75, 0.1739], ["Si", 0.25, 0.5, 0.1739], ["Si", 0.5, 0.25, 0.1739], ["Si", 0.75, 0.0, 0.1739], ["Si", 0.5, 0.75, 0.1739], ["Si", 0.75, 0.5, 0.1739], ["Si", 0.125, 0.125, 0.1305], ["Si", 0.375, 0.375, 0.1305], ["Si", 0.125, 0.625, 0.1305], ["Si", 0.375, 0.875, 0.1305], ["Si", 0.625, 0.125, 0.1305], ["Si", 0.875, 0.375, 0.1305], ["Si", 0.625, 0.625, 0.1305], ["Si", 0.875, 0.875, 0.1305], ["Si", 0.0058, 0.998, 0.086], ["Si", 0.2462, 0.2519, 0.0883], ["Si", 0.0009, 0.5012, 0.0862], ["Si", 0.2531, 0.749, 0.0854], ["Si", 0.5065, 0.9967, 0.0869], ["Si", 0.7518, 0.2459, 0.0868], ["Si", 0.5035, 0.5, 0.0862], ["Si", 0.7523, 0.7489, 0.0846], ["Si", 0.1262, 0.3736, 0.0428], ["Si", 0.3684, 0.1204, 0.0495], ["Si", 0.1294, 0.874, 0.0406], ["Si", 0.3876, 0.6294, 0.041], ["Si", 0.6284, 0.373, 0.0439], ["Si", 0.883, 0.1252, 0.0431], ["Si", 0.6403, 0.8844, 0.0394], ["Si", 0.8861, 0.6313, 0.0404], ["Si", 0.9817, 0.2702, 0.9982], ["Si", 0.2741, 0.9876, 0.9998], ["Si", 0.011, 0.755, 0.9922], ["Si", 0.234, 0.5216, 0.0034], ["Si", 0.4992, 0.2312, 0.0077], ["Si", 0.804, 0.9743, 0.9961], ["Si", 0.4885, 0.7875, 0.9984], ["Si", 0.778, 0.4807, 0.0026], ["O", 0.9907, 0.268, 0.6412], ["O", 0.5161, 0.0098, 0.4821], ["O", 0.2869, 0.9874, 0.8624], ["O", 0.2692, 0.8689, 0.7833], ["Ga", 0.1353, 0.1345, 0.9204], ["Ga", 0.453, 0.9927, 0.8629], ["Ta", 0.4853, 0.6877, 0.8987], ["O", 0.7277, 0.9775, 0.8007], ["O", 0.3467, 0.4368, 0.696], ["Ta", 0.3165, 0.2806, 0.5359], ["Ta", 0.8614, 0.2033, 0.6707], ["O", 0.0515, 0.0469, 0.4784], ["Ta", 0.4667, 0.1335, 0.6829], ["Ta", 0.8359, 0.5579, 0.5804], ["Ga", 0.9642, 0.7795, 0.8845], ["O", 0.6887, 0.2889, 0.9431], ["O", 0.1369, 0.2681, 0.7138], ["Ta", 0.0804, 0.6723, 0.685], ["O", 0.4991, 0.2783, 0.6545], ["O", 0.9987, 0.3126, 0.8518], ["Ta", 0.6157, 0.834, 0.6924], ["O", 0.7703, 0.3387, 0.6898], ["O", 0.8662, 0.3656, 0.4488], ["Ga", 0.0697, 0.8249, 0.5847], ["Ta", 0.0544, 0.0726, 0.5383], ["O", 0.0919, 0.5115, 0.6698], ["O", 0.5378, 0.0433, 0.9061], ["O", 0.4373, 0.3956, 0.572], ["O", 0.3639, 0.1505, 0.7319], ["O", 0.1744, 0.1235, 0.7947], ["O", 0.4001, 0.1225, 0.5555], ["O", 0.7104, 0.6608, 0.7057], ["O", 0.7337, 0.7107, 0.7957], ["Ga", 0.7712, 0.1116, 0.5754], ["O", 0.8794, 0.1789, 0.7857], ["O", 0.7427, 0.7552, 0.4894], ["O", 0.3631, 0.3919, 0.4355], ["O", 0.8342, 0.4549, 0.7976], ["O", 0.2589, 0.4823, 0.9521], ["O", 0.5415, 0.7559, 0.949], ["Ta", 0.1309, 0.5744, 0.5209], ["Ga", 0.1719, 0.6307, 0.9259], ["O", 0.6033, 0.164, 0.7299], ["O", 0.319, 0.4577, 0.8645], ["Ta", 0.3619, 0.7681, 0.7462], ["Ga", 0.8195, 0.7256, 0.7446], ["O", 0.0491, 0.0466, 0.8793], ["Ta", 0.3698, 0.373, 0.9156], ["O", 0.7978, 0.1645, 0.8722], ["O", 0.222, 0.2705, 0.8961], ["O", 0.9116, 0.086, 0.7098], ["O", 0.4686, 0.2761, 0.5009], ["O", 0.5196, 0.6512, 0.5643], ["Ga", 0.879, 0.0321, 0.8939], ["O", 0.9714, 0.6802, 0.7307], ["O", 0.4864, 0.0662, 0.8109], ["O", 0.593, 0.4602, 0.7326], ["O", 0.2368, 0.4449, 0.5304], ["O", 0.9919, 0.5199, 0.5593], ["Ta", 0.2321, 0.2483, 0.7615], ["Ta", 0.4671, 0.7149, 0.6148], ["Ga", 0.5462, 0.4992, 0.5394], ["O", 0.2327, 0.0501, 0.9558], ["O", 0.0983, 0.5368, 0.8836], ["O", 0.6146, 0.5929, 0.866], ["O", 0.7791, 0.1055, 0.633], ["O", 0.038, 0.7737, 0.6398], ["O", 0.8213, 0.7244, 0.5737], ["O", 0.1393, 0.6338, 0.9884], ["O", 0.8964, 0.6381, 0.8625], ["O", 0.0188, 0.5302, 0.4768], ["O", 0.039, 0.7449, 0.9366], ["Ga", 0.7941, 0.8493, 0.5347], ["O", 0.1523, 0.7038, 0.5591], ["O", 0.7886, 0.0389, 0.9478], ["Ta", 0.1521, 0.3992, 0.8551], ["O", 0.5833, 0.1176, 0.9917], ["O", 0.5147, 0.3231, 0.8878], ["O", 0.7754, 0.8818, 0.7247], ["O", 0.6582, 0.2791, 0.8111], ["O", 0.9183, 0.1597, 0.5528], ["Ga", 0.1268, 0.3473, 0.6618], ["O", 0.3916, 0.8559, 0.5974], ["Ta", 0.5348, 0.205, 0.7817], ["O", 0.2154, 0.6725, 0.4769], ["Ta", 0.6439, 0.427, 0.9147], ["O", 0.1629, 0.9711, 0.5783], ["O", 0.8378, 0.8804, 0.8784], ["O", 0.2506, 0.3358, 0.6229], ["O", 0.9965, 0.9431, 0.7866], ["O", 0.7713, 0.4198, 0.8733], ["O", 0.362, 0.8595, 0.4499], ["Ga", 0.4315, 0.4706, 0.7445], ["O", 0.5233, 0.5233, 0.4827], ["O", 0.4032, 0.331, 0.7793], ["O", 0.9586, 0.911, 0.5497], ["O", 0.8872, 0.3842, 0.989], ["O", 0.3444, 0.593, 0.6262], ["O", 0.3842, 0.6166, 0.7699], ["Ta", 0.8609, 0.0169, 0.7648], ["O", 0.2449, 0.2358, 0.4811], ["Ta", 0.7713, 0.5711, 0.8346], ["Ta", 0.6872, 0.4957, 0.6831], ["O", 0.4503, 0.7601, 0.6887], ["O", 0.3183, 0.6998, 0.9039], ["O", 0.5728, 0.9913, 0.6764], ["O", 0.8862, 0.889, 0.4483], ["O", 0.0201, 0.2106, 0.9531], ["O", 0.5317, 0.8366, 0.756], ["O", 0.4838, 0.5221, 0.9271], ["O", 0.4198, 0.2955, 0.9685], ["O", 0.563, 0.518, 0.6441], ["O", 0.7034, 0.9885, 0.5432], ["Ta", 0.1569, 0.9515, 0.8264], ["O", 0.8199, 0.5292, 0.6394], ["O", 0.5177, 0.823, 0.8532], ["O", 0.3478, 0.0697, 0.6468], ["O", 0.6974, 0.1949, 0.4743], ["O", 0.2236, 0.7339, 0.709], ["O", 0.1, 0.8095, 0.8509], ["Ta", 0.8355, 0.2838, 0.8315], ["O", 0.1742, 0.3885, 0.7944], ["O", 0.6467, 0.2161, 0.5633], ["O", 0.3765, 0.8818, 0.9879], ["O", 0.1676, 0.1957, 0.554], ["O", 0.9003, 0.8648, 0.9853], ["O", 0.7158, 0.5311, 0.9577], ["Ga", 0.6249, 0.8483, 0.8068], ["Ta", 0.5739, 0.1477, 0.515], ["Ga", 0.6429, 0.1263, 0.9369], ["O", 0.6273, 0.7771, 0.6365], ["Ta", 0.3938, 0.424, 0.6362], ["Ga", 0.327, 0.0105, 0.5925], ["O", 0.7113, 0.4791, 0.5516]]}, "structure_after_r2scan": {"lattice_angstrom": [[10.88, 0.0, 0.0], [0.0, 10.88, 0.0], [0.0, 0.0, 31.274]], "sites_fractional": [["Si", 0.9859, 0.9872, 0.4331], ["Si", 0.2715, 0.2756, 0.4303], ["Si", 0.9621, 0.4728, 0.4326], ["Si", 0.265, 0.7522, 0.4348], ["Si", 0.4636, 0.9635, 0.4356], ["Si", 0.7624, 0.2655, 0.4335], ["Si", 0.4806, 0.4845, 0.4346], ["Si", 0.7758, 0.7809, 0.4387], ["Si", 0.1164, 0.3746, 0.3915], ["Si", 0.3726, 0.1189, 0.3924], ["Si", 0.1247, 0.869, 0.3931], ["Si", 0.3792, 0.6256, 0.3902], ["Si", 0.6221, 0.3748, 0.392], ["Si", 0.8739, 0.1259, 0.3914], ["Si", 0.623, 0.8736, 0.3947], ["Si", 0.8664, 0.6277, 0.3932], ["Si", 0.9986, 0.2481, 0.3471], ["Si", 0.2464, 0.9973, 0.3483], ["Si", 0.9979, 0.7471, 0.3487], ["Si", 0.2478, 0.5003, 0.3483], ["Si", 0.4992, 0.2462, 0.3485], ["Si", 0.7464, 0.9991, 0.3489], ["Si", 0.5032, 0.751, 0.3478], ["Si", 0.7462, 0.5008, 0.3482], ["Si", 0.125, 0.125, 0.3044], ["Si", 0.375, 0.375, 0.3044], ["Si", 0.125, 0.625, 0.3044], ["Si", 0.375, 0.875, 0.3044], ["Si", 0.625, 0.125, 0.3044], ["Si", 0.875, 0.375, 0.3044], ["Si", 0.625, 0.625, 0.3044], ["Si", 0.875, 0.875, 0.3044], ["Si", 0.0, 0.0, 0.2609], ["Si", 0.25, 0.25, 0.2609], ["Si", 0.0, 0.5, 0.2609], ["Si", 0.25, 0.75, 0.2609], ["Si", 0.5, 0.0, 0.2609], ["Si", 0.75, 0.25, 0.2609], ["Si", 0.5, 0.5, 0.2609], ["Si", 0.75, 0.75, 0.2609], ["Si", 0.125, 0.375, 0.2174], ["Si", 0.375, 0.125, 0.2174], ["Si", 0.125, 0.875, 0.2174], ["Si", 0.375, 0.625, 0.2174], ["Si", 0.625, 0.375, 0.2174], ["Si", 0.875, 0.125, 0.2174], ["Si", 0.625, 0.875, 0.2174], ["Si", 0.875, 0.625, 0.2174], ["Si", 0.0, 0.25, 0.1739], ["Si", 0.25, 0.0, 0.1739], ["Si", 0.0, 0.75, 0.1739], ["Si", 0.25, 0.5, 0.1739], ["Si", 0.5, 0.25, 0.1739], ["Si", 0.75, 0.0, 0.1739], ["Si", 0.5, 0.75, 0.1739], ["Si", 0.75, 0.5, 0.1739], ["Si", 0.125, 0.125, 0.1305], ["Si", 0.375, 0.375, 0.1305], ["Si", 0.125, 0.625, 0.1305], ["Si", 0.375, 0.875, 0.1305], ["Si", 0.625, 0.125, 0.1305], ["Si", 0.875, 0.375, 0.1305], ["Si", 0.625, 0.625, 0.1305], ["Si", 0.875, 0.875, 0.1305], ["Si", 0.0047, 0.9986, 0.0863], ["Si", 0.2455, 0.2522, 0.0886], ["Si", 0.0003, 0.5011, 0.0863], ["Si", 0.2523, 0.7498, 0.0856], ["Si", 0.5052, 0.9977, 0.0871], ["Si", 0.7503, 0.2468, 0.087], ["Si", 0.5028, 0.5005, 0.0866], ["Si", 0.7511, 0.7496, 0.0849], ["Si", 0.1243, 0.3722, 0.0427], ["Si", 0.3661, 0.1208, 0.0494], ["Si", 0.1277, 0.8745, 0.0409], ["Si", 0.3864, 0.6293, 0.0413], ["Si", 0.6263, 0.3738, 0.0441], ["Si", 0.8809, 0.1257, 0.0434], ["Si", 0.6381, 0.8843, 0.0395], ["Si", 0.8832, 0.6306, 0.0407], ["Si", 0.9785, 0.2699, 0.9987], ["Si", 0.2711, 0.9883, 0.0005], ["Si", 0.0062, 0.7562, 0.9937], ["Si", 0.2314, 0.5227, 0.0049], ["Si", 0.4981, 0.232, 0.0088], ["Si", 0.8008, 0.9753, 0.9973], ["Si", 0.4841, 0.7887, 0.9998], ["Si", 0.776, 0.4796, 0.0037], ["O", 0.9809, 0.2589, 0.6412], ["O", 0.5123, 0.0127, 0.4816], ["O", 0.2834, 0.9875, 0.8616], ["O", 0.2578, 0.8696, 0.783], ["Ga", 0.1314, 0.1355, 0.9213], ["Ga", 0.4494, 0.9947, 0.8628], ["Ta", 0.4788, 0.6884, 0.9001], ["O", 0.7174, 0.9756, 0.8011], ["O", 0.3387, 0.4361, 0.6958], ["Ta", 0.3062, 0.2802, 0.5344], ["Ta", 0.8501, 0.1988, 0.6709], ["O", 0.0422, 0.0483, 0.4785], ["Ta", 0.4595, 0.1357, 0.6821], ["Ta", 0.826, 0.5608, 0.5804], ["Ga", 0.9594, 0.7781, 0.8855], ["O", 0.6867, 0.2888, 0.942], ["O", 0.1265, 0.2692, 0.7139], ["Ta", 0.068, 0.6675, 0.6836], ["O", 0.4923, 0.2801, 0.6535], ["O", 0.9936, 0.3137, 0.8513], ["Ta", 0.6028, 0.8347, 0.693], ["O", 0.7619, 0.3384, 0.6884], ["O", 0.8646, 0.3674, 0.4493], ["Ga", 0.0615, 0.8245, 0.5839], ["Ta", 0.0441, 0.0715, 0.5381], ["O", 0.08, 0.5068, 0.6683], ["O", 0.5308, 0.0494, 0.9061], ["O", 0.4279, 0.3984, 0.5724], ["O", 0.3572, 0.1547, 0.7309], ["O", 0.169, 0.125, 0.7946], ["O", 0.3895, 0.1234, 0.555], ["O", 0.6946, 0.6606, 0.706], ["O", 0.7229, 0.7096, 0.7953], ["Ga", 0.7603, 0.1038, 0.5758], ["O", 0.8702, 0.179, 0.7858], ["O", 0.7403, 0.7472, 0.4878], ["O", 0.363, 0.3917, 0.4362], ["O", 0.8272, 0.4548, 0.7973], ["O", 0.2553, 0.4818, 0.9531], ["O", 0.5371, 0.7569, 0.9496], ["Ta", 0.1258, 0.5779, 0.519], ["Ga", 0.1669, 0.6299, 0.9277], ["O", 0.5979, 0.1646, 0.7297], ["O", 0.3141, 0.4577, 0.8648], ["Ta", 0.3483, 0.7677, 0.7459], ["Ga", 0.8069, 0.7246, 0.7439], ["O", 0.0465, 0.0491, 0.8789], ["Ta", 0.3654, 0.3724, 0.9169], ["O", 0.795, 0.164, 0.872], ["O", 0.2171, 0.2717, 0.8963], ["O", 0.9001, 0.0827, 0.7106], ["O", 0.464, 0.28, 0.5022], ["O", 0.5096, 0.65, 0.5642], ["Ga", 0.8764, 0.0336, 0.8956], ["O", 0.9556, 0.6758, 0.7282], ["O", 0.4788, 0.0711, 0.8108], ["O", 0.5835, 0.457, 0.7323], ["O", 0.2269, 0.4443, 0.5296], ["O", 0.9816, 0.5279, 0.5588], ["Ta", 0.2241, 0.2505, 0.7612], ["Ta", 0.4565, 0.7158, 0.6139], ["Ga", 0.5379, 0.4979, 0.5383], ["O", 0.2291, 0.0496, 0.956], ["O", 0.0939, 0.5373, 0.8845], ["O", 0.6113, 0.595, 0.8674], ["O", 0.7675, 0.1007, 0.6336], ["O", 0.0298, 0.7705, 0.6386], ["O", 0.8067, 0.7262, 0.5738], ["O", 0.137, 0.6348, 0.9893], ["O", 0.893, 0.6405, 0.8605], ["O", 0.0102, 0.5378, 0.4763], ["O", 0.0317, 0.7418, 0.9377], ["Ga", 0.7877, 0.8456, 0.532], ["O", 0.1464, 0.7063, 0.5579], ["O", 0.7838, 0.0382, 0.9482], ["Ta", 0.1488, 0.4017, 0.8555], ["O", 0.5813, 0.1183, 0.9921], ["O", 0.5102, 0.327, 0.8883], ["O", 0.7638, 0.8813, 0.7251], ["O", 0.6524, 0.2801, 0.8111], ["O", 0.9087, 0.1555, 0.5551], ["Ga", 0.1144, 0.3433, 0.6611], ["O", 0.3805, 0.8567, 0.597], ["Ta", 0.5288, 0.2086, 0.7813], ["O", 0.2137, 0.6738, 0.476], ["Ta", 0.6403, 0.429, 0.9155], ["O", 0.1521, 0.9731, 0.5794], ["O", 0.8365, 0.8827, 0.8784], ["O", 0.2413, 0.3341, 0.6235], ["O", 0.9882, 0.9445, 0.7879], ["O", 0.7667, 0.4205, 0.8733], ["O", 0.3605, 0.8611, 0.4499], ["Ga", 0.4218, 0.4717, 0.7445], ["O", 0.5201, 0.5263, 0.482], ["O", 0.3955, 0.3318, 0.7794], ["O", 0.9512, 0.908, 0.5483], ["O", 0.8838, 0.3835, 0.9887], ["O", 0.3342, 0.5936, 0.6265], ["O", 0.3754, 0.6175, 0.77], ["Ta", 0.8517, 0.0165, 0.7659], ["O", 0.242, 0.2359, 0.4799], ["Ta", 0.7656, 0.5712, 0.8347], ["Ta", 0.6777, 0.4949, 0.6827], ["O", 0.435, 0.7669, 0.6884], ["O", 0.3122, 0.7001, 0.9055], ["O", 0.5647, 0.9924, 0.6765], ["O", 0.8812, 0.8884, 0.4489], ["O", 0.0135, 0.2099, 0.9529], ["O", 0.5209, 0.8352, 0.7558], ["O", 0.4789, 0.5237, 0.9279], ["O", 0.4178, 0.2953, 0.9688], ["O", 0.5521, 0.5193, 0.6445], ["O", 0.6971, 0.9837, 0.5418], ["Ta", 0.1495, 0.9535, 0.8276], ["O", 0.8104, 0.5353, 0.6401], ["O", 0.5105, 0.8244, 0.8536], ["O", 0.341, 0.0709, 0.6463], ["O", 0.6947, 0.2015, 0.4753], ["O", 0.2099, 0.726, 0.7098], ["O", 0.0954, 0.8108, 0.8521], ["Ta", 0.8313, 0.2851, 0.8321], ["O", 0.1689, 0.3898, 0.7946], ["O", 0.6355, 0.2085, 0.565], ["O", 0.3739, 0.8834, 0.9879], ["O", 0.1586, 0.1955, 0.5529], ["O", 0.8988, 0.8679, 0.9852], ["O", 0.7119, 0.5306, 0.9588], ["Ga", 0.6143, 0.8466, 0.8066], ["Ta", 0.5695, 0.15, 0.5138], ["Ga", 0.639, 0.1266, 0.9376], ["O", 0.6142, 0.7761, 0.6371], ["Ta", 0.3837, 0.4244, 0.6352], ["Ga", 0.3172, 0.0125, 0.5917], ["O", 0.7014, 0.4777, 0.5531]]}, "definitions": "The barrier for holes is the channel's valence edge less the insulator's, and that for electrons is the insulator's conduction edge less the channel's. By our own rule, the glass's valence edge passes over one filled level for every 20 anions, which in oxides usually puts it 0.2 to 0.7 eV under the highest, and with nitrogen can put it further. Its conduction edge passes over up to as many empty levels that are spread over fewer than ten atoms.", "run_times": ["r²SCAN and HSE06 on the channel's crystal in our DFT code (8 atoms): 26 s on 16 vCPUs (Intel Xeon).", "melt, quench and vibrations of the glass with PET-MAD, 6 runs (105 atoms): 2,636 to 2,889 s each on 4 vCPUs (AMD EPYC).", "r²SCAN relaxation of the glass in our DFT code, 6 runs (105 atoms): 192 to 932 s each on 16 vCPUs (AMD EPYC, Intel Xeon).", "levels of the glass in our DFT code, once with HSE06 and twice with dielectric-dependent PBE0, 6 runs (105 atoms): 303 to 545 s each on 16 vCPUs (AMD EPYC, Intel Xeon).", "melt and quench of the insulator on the channel with PET-MAD, 10 runs (222 atoms): 634 to 1,440 s each on 16 vCPUs (AMD EPYC, Intel Xeon).", "r²SCAN relaxation of the stack in our DFT code, 10 runs (222 atoms): 136 to 588 s each on 16 vCPUs (AMD EPYC, Intel Xeon)."]}